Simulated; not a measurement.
{"formula": "CaLaAuGe", "space_group": "F-43m", "property": "band gap", "method": {"name": "HSE06, without phonons or spin–orbit coupling, but for the values that name the coupling", "program": "dft", "known_error": "In our tests HSE06 closed several narrow gaps, of up to 0.3 eV, and an optical one of 0.75 eV. A zero can also be false where the real crystal has a lower symmetry."}, "caution": "The crystal's structure or ground state is in some doubt; see the notes after the results.", "values": {"band_gap_eV": 0.0, "band_gap_with_spin_orbit_eV": 0.0}, "structure": {"cell": {"a": 7.409}, "sites": [["Ca", "4a", 0, 0, 0], ["La", "4b", 0.5, 0.5, 0.5], ["Au", "4c", 0.25, 0.25, 0.25], ["Ge", "4d", 0.75, 0.75, 0.75]], "relaxed_in": "r²SCAN", "starting_structure": "a calculated one from the Alexandria database"}, "ground_state": {"method": "r²SCAN", "program": "dft", "energy_above_hull_meV_per_atom": 54, "band_gap_eV": 0.0, "band_gap_with_spin_orbit_eV": 0.0, "magnetic_order": "none"}, "notes_on_the_results": {"notes": ["The valence and conduction bands overlap, by at least 0.26 eV.", "When HSE06 is made self-consistent with spin–orbit coupling, any gap is still under 0.05 eV.", "The remaining notes are on the crystal's structure and ground state.", "The ground state's bands, in r²SCAN, touch or overlap only slightly, and that functional can close a real gap."]}, "run_times": {"this_property": ["HSE06 single point with band energies (4 atoms, 5×5×5 k-mesh, bands at 3 k-points): 12 s on 16 vCPUs (AMD EPYC).", "HSE06+SOC single point with band energies (4 atoms, 5×5×5 k-mesh, bands at 1 k-point): 41 s on 16 vCPUs (AMD EPYC).", "Together these used 14 vCPU-minutes."]}}